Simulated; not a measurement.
{"material": "amorphous SiO₂/largely crystalline HfO₂ with an oxide layer of 75% Ca and 25% Ti", "family": "dipole layers between amorphous silica and largely crystalline hafnia", "design": {"dopant": "Ti", "codopant": "Ca", "share": 75}, "added_cations_1e14_per_cm2": {"Ca": 5.44, "Ti": 1.81}, "method": "Learned potentials made this structure. NEP89 quenched the two films, and PET-MAD relaxed them, and then, with every mass set to 25 u, melted the middle of the stack at 5000 K, held it at 3200 K for 4.5 ps, cooled it to 1400 K in 9 ps and then to 100 K, and relaxed it. r²SCAN at 500 eV (PAW, Γ point, dipole correction) then relaxed it for up to 12 steps, towards 0.12 eV/Å. Atoms tagged 0 stayed where the potentials put them, and those tagged 2 moved as one body. The undoped stacks' and crystalline oxides' values were calculated beforehand in the DFT code, with the same PAW files. A threshold shift is the vacuum step of a blank, which is the same stack with a layer of HfO₂, less this stack's.", "check_against_measurements": "This method missed its check: for six elements, differences between mean shifts were 0.32 V off, where 0.25 was allowed and predicting no change gives 0.44. That supports a large change's direction, and not its size. The other quantities are unchecked. No measured shift was compared for Ca. Measured with Ti alone, in other stacks: about +0.25 V for 1 nm of its oxide (Maeng et al., Applied Physics Letters 96, 082905, 2010).", "limits": "There is no silicon channel, gate metal or fixed charge, and the layer was put at the interface by hand. The potentials have no explicit long-range electrostatics. PET-MAD's energies favour large dipoles more than r²SCAN's do, so it probably exaggerates differences between layers. The slab's free faces can set its gap. The melt's height is fixed by an assumed volume for each oxide, which the added thickness mostly repeats.", "note": "This is one small glass. Its step scatters from glass to glass by 0.6 to 1.2 V, depending on the layer, so only the mean of many is a prediction. A state's shares are as the DFT code divides it among the atoms, and another division would give other shares.", "zero_of_the_shifts": "The blank only adds HfO₂ to HfO₂, which should shift nothing, yet its vacuum step lies 0.26 ± 0.05 V from that of the stack with no layer, for an unknown cause. So the zero of these shifts is unsure by about that much, and those from the blank were mostly more negative than the measured ones.", "threshold_shift_of_all_cells_V": {"mean": -0.563, "standard_error": 0.072, "cells": 128, "mean_from_the_stack_with_no_layer": -0.298}, "r2SCAN": {"vacuum_step_hafnia_less_silica_eV": -1.384, "slab_gap_eV": 4.037, "highest_filled_state_shares": {"O": 0.94, "Si": 0.01, "Hf": 0.02, "Ca": 0.01, "Ti": 0.03}, "lowest_empty_state_shares": {"O": 0.32, "Si": 0.0, "Hf": 0.34, "Ca": 0.02, "Ti": 0.33}, "threshold_shift_V": 0.433, "largest_force_left_eV_per_angstrom": 0.09, "dopants": {"Ca": {"effective_coordination_number": 5.03, "oxygen_bond_angstrom": 2.36, "share_of_its_oxygens_on_Si": 0.29, "share_of_its_oxygens_on_Hf": 0.75}, "Ti": {"effective_coordination_number": 4.21, "oxygen_bond_angstrom": 1.856, "share_of_its_oxygens_on_Si": 0.11, "share_of_its_oxygens_on_Hf": 0.78}}, "Si_O_Si_bridges": 44, "oxygens_on_one_Si": 8, "O_O_bonds": 0}, "structure_from_the_learned_potentials": {"cell_angstrom": [10.5, 10.5, 29.0], "elements": "O O O O Si O O Si O O O Si O O Si O O Si O O O O O O O O O O Si O Si O Si O O Si O Si O O O O Si O Si O O Si O O Si Si Si O O Si O O O O O Si Si O Si Si O Si Si Si O O O O O O O O O O Hf Hf Hf Hf Hf O Hf O O Hf Hf O O O O O O O O Hf O O O Hf Hf O Hf O O Hf Hf O Hf O O Hf O O O O O O Hf O O Hf Hf Hf O O Hf Hf Hf O Hf O O O O O O O O O O Ca O O O Ca Ca O Ca Ca O O Ti O Ti Ca O O", "tags": "010000101011000010001100101101100111011101101010101010001111111000110110212121212221211122121222221122121221111222212111122112112111222211111221111111111111111111", "positions_angstrom": [[1.927, 1.31, 7.821], [4.139, 8.28, 12.339], [3.949, 4.829, 6.05], [0.362, 1.265, 5.7], [1.901, 1.433, 6.188], [4.692, 8.739, 5.566], [6.771, 5.295, 10.182], [2.369, 4.428, 6.18], [1.015, 1.484, 12.476], [0.579, 6.617, 7.624], [0.886, 6.261, 12.212], [7.453, 6.406, 11.124], [9.398, 4.539, 7.401], [5.057, 4.369, 8.25], [8.849, 8.543, 6.245], [2.846, 0.21, 5.674], [0.8, 9.449, 12.114], [0.757, 1.27, 8.937], [10.086, 7.746, 5.524], [2.122, 8.178, 6.045], [9.085, 0.446, 12.281], [8.88, 5.72, 11.638], [7.41, 8.107, 5.612], [7.438, 3.297, 8.626], [5.107, 3.414, 10.497], [5.612, 6.641, 6.859], [4.823, 7.938, 9.748], [2.352, 8.038, 10.479], [5.364, 5.053, 6.82], [0.065, 3.846, 12.014], [4.08, 4.213, 11.511], [6.166, 9.104, 7.684], [8.04, 3.655, 7.149], [2.63, 3.471, 11.442], [0.152, 5.199, 9.742], [8.874, 8.494, 9.393], [9.86, 1.13, 8.133], [0.067, 0.223, 12.914], [4.719, 3.939, 12.986], [0.74, 2.441, 10.002], [2.357, 2.89, 5.626], [8.558, 10.028, 9.834], [1.284, 6.063, 13.809], [6.804, 4.389, 6.338], [1.186, 2.777, 11.53], [1.598, 4.3, 7.635], [4.527, 1.178, 12.055], [5.981, 8.136, 6.376], [7.035, 1.532, 10.813], [1.528, 5.65, 5.425], [5.631, 0.646, 11.066], [9.491, 1.085, 6.546], [6.152, 4.025, 9.409], [8.904, 10.156, 6.094], [3.611, 9.394, 7.872], [0.962, 7.053, 6.106], [1.886, 7.434, 14.409], [10.304, 8.11, 10.04], [7.76, 7.62, 10.124], [1.09, 10.37, 9.721], [10.392, 5.693, 14.615], [7.968, 0.229, 11.159], [3.826, 7.482, 10.986], [8.875, 8.168, 7.82], [4.966, 9.235, 8.763], [0.256, 5.11, 8.139], [3.897, 5.824, 11.15], [10.415, 5.312, 11.328], [3.306, 9.262, 6.272], [1.063, 8.988, 10.55], [5.096, 0.084, 9.649], [8.444, 2.309, 6.326], [2.573, 6.546, 23.513], [0.536, 4.908, 17.865], [2.569, 1.296, 23.516], [3.081, 9.376, 15.802], [6.07, 8.986, 23.572], [6.233, 6.184, 17.78], [4.318, 1.336, 21.562], [0.923, 7.484, 16.96], [9.571, 5.174, 22.042], [4.321, 2.589, 23.146], [0.822, 7.838, 23.143], [0.899, 0.862, 19.371], [7.82, 7.838, 23.143], [6.153, 8.115, 19.524], [2.497, 4.023, 17.996], [9.623, 10.413, 19.957], [7.82, 1.338, 21.561], [0.821, 2.588, 23.144], [2.734, 0.806, 16.387], [2.571, 8.986, 23.575], [4.744, 2.997, 15.452], [0.822, 4.06, 21.755], [0.817, 1.337, 21.56], [2.571, 3.737, 23.573], [9.569, 6.542, 23.514], [7.818, 6.588, 21.559], [4.633, 6.951, 15.124], [9.826, 6.232, 16.509], [6.069, 6.545, 23.513], [9.571, 3.734, 23.567], [9.889, 2.045, 18.688], [2.573, 10.424, 22.047], [4.272, 4.839, 14.795], [6.07, 1.296, 23.516], [6.07, 5.175, 22.042], [6.807, 6.78, 12.528], [6.119, 5.377, 19.997], [7.605, 6.717, 19.436], [4.085, 1.599, 19.492], [7.82, 9.311, 21.756], [6.071, 10.425, 22.046], [9.571, 8.982, 23.567], [6.071, 3.736, 23.57], [7.968, 1.054, 19.347], [4.318, 6.586, 21.556], [9.056, 7.299, 18.184], [2.162, 2.489, 19.411], [2.681, 0.046, 19.96], [3.942, 7.975, 18.1], [4.32, 4.059, 21.756], [4.32, 7.837, 23.144], [3.039, 1.082, 14.422], [3.43, 5.416, 16.813], [7.821, 2.589, 23.144], [2.896, 7.515, 16.285], [9.305, 3.893, 18.517], [4.321, 9.309, 21.757], [2.751, 5.579, 19.679], [5.718, 9.516, 18.042], [4.528, 6.496, 19.327], [9.572, 10.424, 22.044], [0.824, 9.311, 21.757], [2.571, 5.174, 22.043], [7.82, 4.061, 21.754], [4.311, 0.56, 17.717], [7.609, 10.353, 17.829], [5.965, 0.442, 19.814], [9.276, 5.315, 19.927], [8.584, 4.625, 16.858], [9.571, 1.292, 23.516], [0.82, 6.585, 21.559], [6.325, 5.132, 15.212], [6.635, 9.908, 11.722], [2.632, 9.425, 13.575], [6.141, 8.667, 16.32], [8.202, 7.073, 15.516], [4.413, 3.339, 18.578], [9.878, 9.61, 16.494], [5.933, 8.74, 13.589], [7.503, 2.901, 18.774], [8.123, 5.415, 13.876], [6.176, 3.764, 17.167], [0.096, 10.363, 14.458], [1.126, 0.135, 17.5], [4.668, 1.752, 13.94], [5.741, 0.501, 14.361], [6.382, 6.838, 16.077], [0.722, 6.814, 19.278], [2.407, 4.944, 14.044], [2.125, 2.683, 16.665]]}, "structure_after_r2SCAN": {"cell_angstrom": [10.5, 10.5, 29.0], "elements": "O O O O Si O O Si O O O Si O O Si O O Si O O O O O O O O O O Si O Si O Si O O Si O Si O O O O Si O Si O O Si O O Si Si Si O O Si O O O O O Si Si O Si Si O Si Si Si O O O O O O O O O O Hf Hf Hf Hf Hf O Hf O O Hf Hf O O O O O O O O Hf O O O Hf Hf O Hf O O Hf Hf O Hf O O Hf O O O O O O Hf O O Hf Hf Hf O O Hf Hf Hf O Hf O O O O O O O O O O Ca O O O Ca Ca O Ca Ca O O Ti O Ti Ca O O", "tags": "010000101011000010001100101101100111011101101010101010001111111000110110212121212221211122121222221122121221111222212111122112112111222211111221111111111111111111", "positions_angstrom": [[1.927, 1.31, 7.821], [4.171, 8.206, 12.303], [3.949, 4.829, 6.05], [0.362, 1.265, 5.7], [1.901, 1.433, 6.188], [4.692, 8.739, 5.566], [6.777, 5.254, 10.215], [2.369, 4.428, 6.18], [1.023, 1.453, 12.498], [0.579, 6.617, 7.624], [0.978, 6.213, 12.167], [7.492, 6.366, 11.13], [9.398, 4.539, 7.401], [5.057, 4.369, 8.25], [8.849, 8.543, 6.245], [2.846, 0.21, 5.674], [0.808, 9.418, 12.093], [0.757, 1.27, 8.937], [10.086, 7.746, 5.524], [2.122, 8.178, 6.045], [9.098, 0.407, 12.309], [8.935, 5.702, 11.618], [7.41, 8.107, 5.612], [7.438, 3.297, 8.626], [5.102, 3.36, 10.452], [5.612, 6.641, 6.859], [4.832, 7.917, 9.715], [2.371, 8.036, 10.453], [5.364, 5.053, 6.82], [0.089, 3.822, 12.025], [4.093, 4.178, 11.464], [6.166, 9.104, 7.684], [8.04, 3.655, 7.149], [2.653, 3.415, 11.445], [0.183, 5.168, 9.736], [8.886, 8.466, 9.396], [9.86, 1.13, 8.133], [0.09, 0.176, 12.921], [4.8, 3.94, 12.908], [0.731, 2.418, 10.023], [2.357, 2.89, 5.626], [8.582, 9.997, 9.85], [1.399, 5.996, 13.753], [6.804, 4.389, 6.338], [1.202, 2.74, 11.546], [1.598, 4.3, 7.635], [4.553, 1.133, 12.044], [5.981, 8.136, 6.376], [7.066, 1.496, 10.839], [1.528, 5.65, 5.425], [5.664, 0.604, 11.067], [9.491, 1.085, 6.546], [6.154, 4.01, 9.402], [8.904, 10.156, 6.094], [3.611, 9.394, 7.872], [0.962, 7.053, 6.106], [1.999, 7.362, 14.357], [10.324, 8.08, 10.022], [7.78, 7.568, 10.112], [1.092, 10.359, 9.706], [10.514, 5.616, 14.554], [7.988, 0.185, 11.178], [3.837, 7.441, 10.94], [8.875, 8.168, 7.82], [4.966, 9.235, 8.763], [0.256, 5.11, 8.139], [3.888, 5.78, 11.072], [10.464, 5.282, 11.318], [3.306, 9.262, 6.272], [1.072, 8.972, 10.524], [5.111, 0.076, 9.647], [8.444, 2.309, 6.326], [2.721, 6.421, 23.429], [0.681, 4.785, 17.799], [2.717, 1.172, 23.432], [3.247, 9.264, 15.725], [6.218, 8.861, 23.488], [6.398, 6.062, 17.7], [4.466, 1.212, 21.478], [1.089, 7.34, 16.92], [9.719, 5.05, 21.958], [4.469, 2.465, 23.062], [0.97, 7.714, 23.059], [1.038, 0.735, 19.3], [7.968, 7.714, 23.059], [6.316, 8.006, 19.439], [2.636, 3.89, 17.914], [9.766, 10.282, 19.872], [7.968, 1.214, 21.477], [0.969, 2.464, 23.06], [2.828, 0.663, 16.342], [2.719, 8.862, 23.491], [4.863, 2.919, 15.379], [0.97, 3.935, 21.671], [0.965, 1.213, 21.476], [2.719, 3.613, 23.489], [9.717, 6.418, 23.43], [7.966, 6.464, 21.475], [4.768, 6.858, 15.046], [9.979, 6.12, 16.451], [6.217, 6.421, 23.429], [9.719, 3.61, 23.483], [10.026, 1.927, 18.635], [2.721, 10.3, 21.963], [4.399, 4.767, 14.728], [6.218, 1.172, 23.432], [6.218, 5.05, 21.958], [6.874, 6.728, 12.55], [6.259, 5.266, 19.916], [7.751, 6.6, 19.358], [4.227, 1.48, 19.417], [7.968, 9.187, 21.672], [6.219, 10.301, 21.962], [9.719, 8.858, 23.483], [6.219, 3.612, 23.486], [8.116, 0.947, 19.271], [4.466, 6.462, 21.472], [9.197, 7.204, 18.104], [2.309, 2.362, 19.333], [2.825, -0.076, 19.877], [4.104, 7.864, 18.026], [4.468, 3.935, 21.672], [4.468, 7.712, 23.06], [3.116, 0.982, 14.387], [3.578, 5.314, 16.76], [7.969, 2.465, 23.06], [3.035, 7.412, 16.222], [9.445, 3.766, 18.421], [4.469, 9.185, 21.673], [2.9, 5.446, 19.611], [5.853, 9.408, 17.972], [4.671, 6.364, 19.238], [9.72, 10.3, 21.96], [0.972, 9.186, 21.673], [2.719, 5.05, 21.959], [7.968, 3.937, 21.67], [4.434, 0.442, 17.645], [7.754, 10.256, 17.744], [6.111, 0.312, 19.728], [9.419, 5.186, 19.835], [8.751, 4.495, 16.751], [9.719, 1.168, 23.432], [0.968, 6.461, 21.475], [6.456, 5.031, 15.148], [6.651, 9.852, 11.706], [2.665, 9.359, 13.521], [6.284, 8.564, 16.253], [8.347, 6.964, 15.462], [4.555, 3.215, 18.49], [9.872, 9.52, 16.499], [5.95, 8.634, 13.589], [7.644, 2.784, 18.686], [8.251, 5.308, 13.844], [6.317, 3.651, 17.082], [0.142, 10.285, 14.458], [1.221, -0.011, 17.435], [4.748, 1.658, 13.916], [5.83, 0.407, 14.327], [6.54, 6.738, 16.007], [0.874, 6.665, 19.21], [2.52, 4.879, 13.994], [2.242, 2.549, 16.601]]}, "run_times": ["melt and quench of 2 cells with the learned potential PET-MAD, 64 runs (162 atoms): 3,599 to 6,695 s each on 4 vCPUs (AMD EPYC, Intel Xeon).", "r²SCAN relaxation, 128 runs (162 atoms): 122 to 796 s each on 16 vCPUs (AMD EPYC, Intel Xeon).", "HSE06 single point, 4 runs (162 atoms): 448 to 781 s each on 16 vCPUs (AMD EPYC, Intel Xeon)."]}